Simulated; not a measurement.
{"formula": "Zn4Si2O7(OH)2·H2O", "space_group": "Imm2", "property": "the elastic constants, and the bulk, shear and Young's moduli", "method": {"name": "small strains, starting from the crystal as relaxed in optB86b-vdW", "program": "VASP 6.6.1", "run_in": "optB86b-vdW", "as_run": ["VASP strained the relaxed crystal, in optB86b-vdW."], "in_general": "The cell is strained slightly along each independent direction, its atoms are relaxed, and the elastic constants are read from the stresses, in the ground state's own method and magnetic order. The moduli are Hill's means for a dense polycrystal at 0 K. They say how a perfect crystal gives at first, and nothing of when it yields or breaks. Our DFT code, VASP or ABINIT gives the forces and stresses, and our own scripts fit the constants to them. Outside our DFT code they also relax the atoms, and they correct VASP's stress for its cutoff."}, "notes": ["VASP strained the relaxed crystal, in optB86b-vdW."], "caution": "Some of these results are doubtful; see the notes after them.", "structure": {"cell": {"a": 8.46, "b": 10.772, "c": 5.109}, "sites": [["Zn", "8e", 0.2035, 0.1615, 0], ["H", "4c", 0.3792, 0, 0.1769], ["H", "4c", 0.4106, 0, 0.65], ["Si", "4d", 0, 0.1463, 0.5072], ["O", "2a", 0, 0, 0.5985], ["O", "2b", 0, 0.5, 0.0272], ["O", "4c", 0.3071, 0, 0.0268], ["O", "4d", 0, 0.1644, 0.1899], ["O", "8e", 0.1609, 0.2058, 0.6342]], "relaxed_in": "optB86b-vdW", "starting_structure": "a measured one from the Crystallography Open Database"}, "values": {"bulk_modulus_in_GPa": null, "shear_modulus_in_GPa": null, "Young's_modulus_in_GPa": null}, "notes_on_the_results": {"notes": ["Stiffness: a strain of about 1% moves atoms by up to 0.28 Å, too far for the stresses to be taken as linear in it, so there are no reliable elastic constants. The crystal is very soft along that motion, or unstable. Atoms of the site H1 move furthest, one of them roughly along [10−2], under the strain ε₂ = −1%, ε₅ = +1.5% (x along a and y in the plane of a and b).", "A linear fit to the stresses all the same gives, in GPa, C₁₁ = 109, C₁₂ = 79.1, C₁₃ = 52.5, C₂₂ = 138, C₂₃ = 52.8, C₃₃ = 113, C₄₄ = 14.9, C₅₅ = 19.8, C₆₆ = 20.1 (atoms relaxed under strains of about 1%, x along a and y in the plane of a and b). Hill's mean of those gives a bulk modulus of 79.9 GPa and a shear modulus of 21.7 GPa. These numbers may be far off, and don't count as results."]}, "run_times": {"this_calculation": ["The learned potential PET-OMat, finite-difference Hessian to precondition DFT's relaxation, 6 runs (20 atoms): 15 to 25 s each on 4 vCPUs, summing to 1.9 min.", "VASP, optB86b-vdW relaxation in a fixed cell for the elastic constants, 6 runs (20 atoms, 96 k-points): from 3.0 min (3 steps) to 14 min (14 steps) on 32 vCPUs (AMD EPYC), summing to 47 min.", "Together these used 25 vCPU-hours."]}}